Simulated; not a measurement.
{"formula": "Sr2AuZnN", "space_group": "P2_1/m", "property": "relaxed structure and formation energy", "method": {"name": "r²SCAN", "program": "dft", "known_error": "On compounds other than oxides and halides in our tests, it missed measured formation enthalpies by 0.06 eV per atom and volumes by 1.6% on average. Its competing phases and elements may have used any of our builds. Put on one zero, their energies agreed within 0.13 meV per atom in nine of ten, but about one magnetic run in fifty ended in another state."}, "notes": ["A learned potential took the relaxation's first steps, and DFT finished it. No distortion of lower symmetry was looked for, except any that an order of spins or orbitals brings, so the crystal may be unstable against one.", "The values with spin–orbit coupling rest on a further run, with no atom moved. All the others leave it out.", "The hull is built from a list of measured and predicted phases of these elements, in the same method. Most of those were relaxed by a learned potential and then loosely by DFT, which in a few left the potential's cell as it was.", "In our tests the cohesive energies of 22 transition metals missed by 0.4 eV per atom on average, and a compound carries its elements' errors in proportion.", "The states at the Fermi level are averaged over about 0.1 eV.", "A label such as Sr1 counts that element's sites, in the structure's order.", "The formation energy is relative to fcc Sr (ferromagnetic in r²SCAN, unlike the real metal; the moments lower that metal by about 8 meV per Sr atom), fcc Au, hcp Zn and N₂ molecules.", "Our list of phases has no other structure of this formula, so none was compared."], "structure": {"cell": {"a": 7.187, "b": 4.013, "c": 8.534, "beta": 108.4}, "sites": [["Sr", "2e", 0.1781, 0.25, 0.3768], ["Sr", "2e", 0.1954, 0.25, 0.9616], ["Au", "2e", 0.6864, 0.25, 0.303], ["Zn", "2e", 0.5455, 0.25, 0.7428], ["N", "2e", 0.8247, 0.25, 0.8316]], "relaxed_in": "r²SCAN", "before_relaxation": {"source": "a calculated one from the Alexandria database", "space_group": "P2_1/m", "cell": {"a": 7.378, "b": 3.973, "c": 8.646, "beta": 108.36}, "sites": [["Sr", "2e", 0.1776, 0.25, 0.378], ["Sr", "2e", 0.1909, 0.25, 0.9609], ["Au", "2e", 0.695, 0.25, 0.3018], ["Zn", "2e", 0.5489, 0.25, 0.7463], ["N", "2e", 0.8258, 0.25, 0.8319]]}}, "values": {"formation_energy_eV_per_atom": -0.647, "energy_above_hull_meV_per_atom": 65, "cohesive_energy_eV_per_atom": 3.3, "band_gap_eV": 0.0, "states_at_fermi_level_per_eV_per_atom": 0.36, "unenhanced_sommerfeld_coefficient_mJ_per_K2_per_mol_of_atoms": 0.84, "density_g_per_cm3": 6.42, "volume_Å3_per_atom": 23.36, "magnetic_order": "none", "formation_energy_with_spin_orbit_eV_per_atom": -0.65, "band_gap_with_spin_orbit_eV": 0.0, "states_at_fermi_level_with_spin_orbit_per_eV_per_atom": 0.36, "dimensions_of_bonding": 3, "is_polar": false, "nearest_neighbours_Å": {"Zn–N": 1.91, "Sr–N": 2.54, "Au–Zn": 2.56}, "neighbours": {"Sr1": "2 N at 2.68 Å (97° apart), 3 Zn (2 at 3.21 and 1 at 3.39 Å) and 3 Au (2 at 3.28 and 1 at 3.39 Å)", "Sr2": "3 N (1 at 2.54 and 2 at 2.71 Å), 2 Zn at 3.30 Å and 2 Au at 3.33 Å", "Au": "2 Zn at 2.56 Å (103° apart) and 5 Sr (2 at 3.28, 2 at 3.33 and 1 at 3.39 Å)", "Zn": "1 N at 1.91 Å, 2 Au at 2.56 Å and 5 Sr (2 at 3.21, 2 at 3.30 and 1 at 3.39 Å)", "N": "1 Zn at 1.91 Å and 5 Sr (1 at 2.54, 2 at 2.68 and 2 at 2.71 Å) [NZnSr₅ octahedron, angles 83 to 97°]"}, "shortest_distances_of_other_pairs_Å": {"Sr–Sr": 3.58}, "lowest_mixture_of_other_formulas": [{"formula": "Sr2ZnN2", "space_group": "I4/mmm", "share_of_atoms": 0.5, "formation_energy_eV_per_atom": -0.725, "structure_is_from": "the Materials Project"}, {"formula": "SrAuZn", "space_group": "P-6m2", "share_of_atoms": 0.3, "formation_energy_eV_per_atom": -0.617, "structure_is_from": "Alexandria"}, {"formula": "SrAu", "space_group": "P2_1/m", "share_of_atoms": 0.2, "formation_energy_eV_per_atom": -0.822, "structure_is_from": "the Materials Project"}], "energy_above_that_mixture_meV_per_atom": 65}, "notes_on_the_results": {"notes": ["Through its 2 N, Sr1 shares an edge with 1 Sr, and corners with 6 Sr (Sr–N–Sr 94 to 177°). Through its 3 N, Sr2 shares edges with 3 Sr, and corners with 6 Sr (Sr–N–Sr 94 to 177°). That count leaves out Au and Zn.", "No lower state came from starting with parallel spins. The first, coarse run had moments, which died in the relaxation."]}, "run_times": {"relaxation_and_ground_state": ["The learned potential PET-MAD, first guess at the structure, which DFT may not use (10 atoms): 14 s on 4 vCPUs (AMD EPYC).", "r²SCAN single point, 2 runs (10 atoms): 15 s (36 k-points, spin-polarised) and 15 s (144 k-points, light settings) on 4 vCPUs (AMD EPYC).", "r²SCAN single point, 3 runs (10 atoms): from 9 s (144 k-points, spin-polarised, light settings) to 12 s (378 k-points) on 16 vCPUs (AMD EPYC), summing to 31 s.", "r²SCAN relaxation, 3 runs (10 atoms): from 19 s (378 k-points, 4 steps) to 34 s (168 k-points, spin-polarised, 7 steps) on 16 vCPUs (AMD EPYC), summing to 79 s.", "r²SCAN single point with band energies (10 atoms, 192 k-points, bands at 272 k-points): 15 s on 16 vCPUs (AMD EPYC).", "r²SCAN single point with density of states (10 atoms, 96 k-points, 768-point k-mesh for the density of states): 10 s on 16 vCPUs (AMD EPYC).", "r²SCAN+SOC single point with density of states (10 atoms, 96 k-points, 768-point k-mesh for the density of states): 53 s on 16 vCPUs (AMD EPYC).", "Together these used 53 vCPU-minutes."]}}